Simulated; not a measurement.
{"series": "Cu in place of Al at the grain boundaries of IrAl (CsCl type)", "what_changes": "the boundary", "about": "These values are gathered from the members' own records, and the series may have further members that aren't given here. A pair of members is compared in the methods that have both. The methods disagree on it if two put it in opposite orders, each by more than any stated margin, and it's otherwise too close to tell if one is within that margin. Signs are counted likewise. A percentage is null where the mean size is within the margin. Agreement between methods doesn't show that they're right.", "quantities": [{"quantity": "segregation energy, in eV: the guest's lowest form at the boundary less its lowest in the bulk, so negative where it's bound", "methods_and_checks": ["r²SCAN relaxations, from a learned potential's search, with the other methods as single points on those structures, scaled to their own lattices. They're at 0 K, with one guest in a small periodic cell. A guest is kept to its named sort of site, in the bulk too, though it may prefer another. In our tests on 6 cases in conducting compounds, twice the area moved the lowest segregation energy by 0.03 eV on average (3% of the mean size, and at most 0.05 eV), and the change in the work of separation by 0.02 eV on average (2% of the mean size, and at most 0.03 eV). Harder searches on other potentials found a form over 0.05 eV lower, in the bulk or at the boundary, in 1 of 20 random cases, and on the faces in 1 of 20. The wider cells were of NiAl, RuAl and TiN, the searches were in those, ZrN and TaN, and neither had a silicide or an antisite. Too few measurements could be compared to pass or fail our segregation energies in conducting compounds. Against the only one, a loosely measured free energy in NiAl, r²SCAN bound the guest too strongly, by 438% of the measured size."], "members": [{"member": "Σ3 (112)[1-10] symmetric tilt boundary", "r²SCAN": -0.13, "PBEsol": -0.11, "RPBE": -0.1}, {"member": "Σ5 (310)[001] symmetric tilt boundary", "r²SCAN": -0.06, "PBEsol": -0.08, "RPBE": -0.06}, {"member": "Σ3 (111)[1-10] symmetric tilt boundary", "r²SCAN": 0.76, "PBEsol": 0.79, "RPBE": 0.61}], "agreement": {"margin": 0.05, "all methods": {"on_each_member's_sign": {"agree": 3, "disagree": 0}, "on_each_pair's_order": {"agree": 2, "disagree": 0, "too_close_to_tell": 1}}, "PBEsol against r²SCAN": {"on_each_member's_sign": {"agree": 3, "disagree": 0}, "on_each_pair's_order": {"agree": 2, "disagree": 0, "too_close_to_tell": 1}, "mean_difference": 0.01, "mean_absolute_difference_as_percent_of_the_mean_size": 7.4, "mean_absolute_difference_in_changes_between_members_as_percent_of_their_mean_size": 5.6}, "RPBE against r²SCAN": {"on_each_member's_sign": {"agree": 3, "disagree": 0}, "on_each_pair's_order": {"agree": 2, "disagree": 0, "too_close_to_tell": 1}, "mean_difference": -0.04, "mean_absolute_difference_as_percent_of_the_mean_size": 18.9, "mean_absolute_difference_in_changes_between_members_as_percent_of_their_mean_size": 20.2}}}, {"quantity": "change in the ideal work of separation, in eV for each guest, when the boundary is parted into two free faces, with the guest in its lowest form on or just under either face", "methods_and_checks": ["r²SCAN relaxations, from a learned potential's search, with the other methods as single points on those structures, scaled to their own lattices. They're at 0 K, with one guest in a small periodic cell. A guest is kept to its named sort of site, in the bulk too, though it may prefer another. In our tests on 6 cases in conducting compounds, twice the area moved the lowest segregation energy by 0.03 eV on average (3% of the mean size, and at most 0.05 eV), and the change in the work of separation by 0.02 eV on average (2% of the mean size, and at most 0.03 eV). Harder searches on other potentials found a form over 0.05 eV lower, in the bulk or at the boundary, in 1 of 20 random cases, and on the faces in 1 of 20. The wider cells were of NiAl, RuAl and TiN, the searches were in those, ZrN and TaN, and neither had a silicide or an antisite. Too few measurements could be compared to pass or fail our changes to cohesion in conducting compounds. r²SCAN had the right sign for 0 of 2 guests that mechanical tests find to strengthen NiAl's boundaries, or for 2 of 2 with the guest left where the cut finds it. No other compound was checked."], "members": [{"member": "Σ3 (112)[1-10] symmetric tilt boundary", "r²SCAN": 1.02, "PBEsol": 0.98, "RPBE": 0.76}, {"member": "Σ5 (310)[001] symmetric tilt boundary", "r²SCAN": 0.76, "PBEsol": 0.75, "RPBE": 0.49}, {"member": "Σ3 (111)[1-10] symmetric tilt boundary", "note": "So its faces are metastable, and the value of a guest that disturbs them is unsure by up to about 0.3 eV.", "r²SCAN": 0.14, "PBEsol": 0.05, "RPBE": 0.15}], "agreement": {"margin": 0.05, "all methods": {"on_each_member's_sign": {"agree": 2, "disagree": 0, "too_close_to_tell": 1}, "on_each_pair's_order": {"agree": 3, "disagree": 0}}, "PBEsol against r²SCAN": {"on_each_member's_sign": {"agree": 2, "disagree": 0, "too_close_to_tell": 1}, "on_each_pair's_order": {"agree": 3, "disagree": 0}, "mean_difference": -0.0467, "mean_absolute_difference_as_percent_of_the_mean_size": 7.3, "mean_absolute_difference_in_changes_between_members_as_percent_of_their_mean_size": 9.1}, "RPBE against r²SCAN": {"on_each_member's_sign": {"agree": 3, "disagree": 0}, "on_each_pair's_order": {"agree": 3, "disagree": 0}, "mean_difference": -0.173, "mean_absolute_difference_as_percent_of_the_mean_size": 28.1, "mean_absolute_difference_in_changes_between_members_as_percent_of_their_mean_size": 31.8}}}]}